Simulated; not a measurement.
{"formula": "YAsO4", "space_group": "I4_1/amd", "property": "phonon spectrum", "method": {"name": "harmonic phonons by finite displacements in r²SCAN", "program": "The DFT code for the forces and phonopy 4.13 for the interpolation, with our own scripts for the force constants and sums", "known_error": "In our tests of r²SCAN on insulators without moments, the highest optical frequency at Γ, without any longitudinal shift, was typically 1.3% from the measured one (91 crystals) and the entropy at 298 K 1.2% (62), with nine in ten within about 6 and 4%, but one soft polar mode was 30% too low."}, "notes": ["The force constants are from frozen waves at 4 distinct wavevectors, on a superlattice that is at least 11 Å across.", "The LO–TO splitting is from Born charges and ε∞ found by perturbation theory with r²SCAN.", "The optical frequencies at Γ are without the shift of the longitudinal modes.", "The sums over the modes are given whether or not the crystal survives to each temperature, and leave out anharmonicity and thermal expansion.", "An instability between the calculated wavevectors could be missed, as could a weak one to a uniform strain.", "The Debye temperature is that of a Debye spectrum with the same mean frequency, and can lie far from the usual one, which rests on the sound waves.", "The dispersion's lines are in the reciprocal axes of the conventional cell, and run from Γ up to the wave that doubles the primitive cell. A point with * is interpolated, which is least sure for the lowest branches, and can make a real mode imaginary. At ζ = 0 the longitudinal modes have their shift for that direction.", "Wavevectors q are in the reciprocal axes of the conventional cell.", "The remaining notes are on the crystal's structure and ground state.", "The gap in r²SCAN is typically 20 to 30% too narrow, by our tests."], "structure": {"origin_choice": 2, "cell": {"a": 7.067, "c": 6.297}, "sites": [["Y", "4a", 0, 0.75, 0.125], ["As", "4b", 0, 0.25, 0.375], ["O", "16h", 0, 0.0686, 0.2008]], "relaxed_in": "r²SCAN", "starting_structure": "a calculated one from the Materials Project"}, "values": {"has_imaginary_modes": false, "highest_frequency_cm-1": 942, "optical_frequencies_at_gamma_cm-1": [92, 124, 124, 164, 176, 176, 200, 205, 205, 227, 252, 255, 255, 264, 303, 303, 331, 331, 337, 397, 427, 427, 448, 484, 498, 790, 790, 823, 823, 850, 873, 873, 887], "highest_longitudinal_frequency_at_gamma_cm-1": 936, "frequencies_at_zone_boundary_cm-1": {"q = (0, 0, 1)": [65, 65, 126, 126, 152, 152, 182, 182, 188, 188, 189, 189, 258, 258, 271, 271, 273, 273, 277, 277, 340, 340, 438, 438, 444, 444, 484, 484, 787, 787, 832, 832, 873, 873, 905, 905], "q = (1/2, 0, 1/2)": [90, 109, 129, 132, 135, 135, 164, 165, 201, 209, 216, 226, 243, 245, 245, 261, 276, 279, 288, 314, 352, 375, 385, 418, 422, 440, 507, 527, 792, 818, 823, 827, 855, 874, 879, 932], "q = (1/2, 1/2, 0)": [107, 107, 136, 136, 162, 162, 162, 162, 182, 182, 196, 196, 239, 239, 258, 258, 265, 265, 294, 294, 372, 372, 416, 416, 451, 451, 489, 489, 805, 805, 865, 865, 870, 870, 883, 883]}, "dispersion_cm-1": {"(ζ, 0, 0)": {"ζ = 0": [0, 0, 0, 92, 124, 124, 164, 176, 176, 200, 205, 227, 248, 252, 255, 255, 264, 303, 303, 331, 337, 397, 400, 427, 427, 448, 484, 498, 790, 823, 823, 850, 873, 873, 887, 902], "ζ = 1/2*": [44, 82, 130, 134, 144, 153, 156, 173, 184, 188, 202, 207, 243, 244, 256, 257, 266, 269, 295, 312, 341, 377, 419, 432, 434, 462, 479, 495, 790, 815, 828, 856, 871, 879, 880, 905], "ζ = 1": [65, 65, 126, 126, 152, 152, 182, 182, 188, 188, 189, 189, 258, 258, 271, 271, 273, 273, 277, 277, 340, 340, 438, 438, 444, 444, 484, 484, 787, 787, 832, 832, 873, 873, 905, 905]}, "(ζ, ζ, 0)": {"ζ = 0": [0, 0, 0, 92, 124, 124, 164, 176, 176, 200, 205, 227, 248, 252, 255, 255, 264, 303, 303, 331, 337, 397, 400, 427, 427, 448, 484, 498, 790, 823, 823, 850, 873, 873, 887, 902], "ζ = 1/4*": [60, 75, 94, 115, 133, 148, 149, 184, 184, 192, 195, 225, 243, 245, 247, 257, 266, 289, 290, 323, 348, 401, 401, 421, 426, 469, 474, 497, 794, 816, 840, 857, 870, 875, 882, 899], "ζ = 1/2": [107, 107, 136, 136, 162, 162, 162, 162, 182, 182, 196, 196, 239, 239, 258, 258, 265, 265, 294, 294, 372, 372, 416, 416, 451, 451, 489, 489, 805, 805, 865, 865, 870, 870, 883, 883]}, "(0, 0, ζ)": {"ζ = 0": [0, 0, 0, 92, 124, 124, 164, 176, 176, 200, 205, 205, 227, 252, 255, 255, 303, 303, 331, 331, 337, 349, 397, 427, 427, 484, 498, 516, 790, 790, 823, 823, 873, 873, 887, 936], "ζ = 1/2*": [85, 85, 110, 110, 124, 137, 137, 183, 193, 209, 227, 228, 228, 241, 262, 262, 267, 301, 301, 317, 348, 348, 403, 416, 416, 446, 510, 526, 791, 791, 822, 822, 857, 876, 878, 941], "ζ = 1": [65, 65, 126, 126, 152, 152, 182, 182, 188, 188, 189, 189, 258, 258, 271, 271, 273, 273, 277, 277, 340, 340, 438, 438, 444, 444, 484, 484, 787, 787, 832, 832, 873, 873, 905, 905]}}, "density_of_states": {"bin_width_cm-1": 50, "percent_of_modes": [0, 3, 12, 12, 11, 15, 5, 4, 9, 3, 3, 0, 0, 0, 0, 3, 7, 9, 3]}, "mean_frequency_cm-1": 396, "mean_frequency_by_element_cm-1": {"Y": 193, "As": 340, "O": 460}, "debye_temperature_of_the_mean_frequency_K": 759, "widest_gap_cm-1": 260, "branch_groups": [{"branches": 28, "range_cm-1": [0, 527], "kinetic_energy_percent": {"O": 61, "Y": 21, "As": 18}}, {"branches": 8, "range_cm-1": [787, 942], "kinetic_energy_percent": {"O": 87, "As": 13}}], "zero_point_energy_meV_per_atom": 73.6, "vibrational_free_energy_meV_per_atom": {"50 K": 73, "100 K": 72, "200 K": 64, "298 K": 48, "600 K": -36, "1000 K": -200}, "vibrational_entropy_J_per_K_mol_atoms": {"50 K": 0.9, "100 K": 4.3, "200 K": 12.2, "298 K": 18.8, "600 K": 33.2, "1000 K": 45.2}, "isochoric_heat_capacity_J_per_K_mol_atoms": {"50 K": 2.5, "100 K": 7.9, "200 K": 14.7, "298 K": 18.3, "600 K": 22.6, "1000 K": 24.0}, "isochoric_specific_heat_at_298_K_J_per_g_K": 0.481, "mean_on_site_force_constant_N_per_m": {"Y": 230, "As": 805, "O": 269}, "rms_displacement_along_one_axis_at_298_K_Å": {"Y": 0.066, "As": 0.063, "O": 0.091}, "rms_displacement_along_one_axis_at_0_K_Å": {"Y": 0.034, "As": 0.033, "O": 0.059}, "rms_displacement_by_axis_at_298_K_Å": {"Y": {"c": 0.059, "perpendicular to c": 0.069}, "As": {"c": 0.053, "perpendicular to c": 0.067}, "O": {"c": 0.077, "perpendicular to c": 0.097}}}, "measured": ["The measured highest Raman-active phonon that isn't an LO mode is 888 cm⁻¹, by Raman scattering, on a powder (quoted by Errandonea et al., arXiv:1201.5249, 2012).", "A measured frequency includes anharmonicity, which a harmonic one leaves out, and a mode that the measurement doesn't see can lie higher.", "Measured: heat capacity 120.75 J/(mol K) (single crystal, 298.15 K).", "Measured: heat capacity 120.75 J/(mol K), or 20.125 J/(K·mol of atoms) (single crystal, 298.15 K).", "Measured: highest zone-centre phonon 888 cm⁻¹ (powder, Raman).", "Measured: highest zone-centre phonon 896 cm⁻¹ (Raman)."], "ground_state": {"method": "r²SCAN", "program": "dft", "energy_above_hull_meV_per_atom": 0, "magnetic_order": "none"}, "notes_on_the_results": {"notes": ["The zone's boundary is listed only where a wave doubles the cell. The softest mode there has 46% of its kinetic energy on Y, 32% on As and 22% on O, and moves the atoms mostly perpendicular to c. Y moves furthest."]}, "run_times": {"this_property": ["r²SCAN single point, 28 runs: from 6 s (12 atoms, 4×4×4 k-mesh) to 25 s (24 atoms, 32 k-points) on 4 vCPUs (AMD EPYC), summing to 8.8 min.", "r²SCAN DFPT permittivity and Born charges with their ground state (12 atoms, 4×4×4 k-mesh, further k-points of its own for the field's response): 17 s on 4 vCPUs (AMD EPYC).", "phonopy, phonon spectrum and thermal properties from given force constants (12 atoms): 2 s on 4 vCPUs (AMD EPYC).", "phonopy, phonon density of states from given force constants (12 atoms): 2 s on 4 vCPUs (AMD EPYC).", "phonopy, phonon dispersion from given force constants (12 atoms): 2 s on 4 vCPUs (AMD EPYC).", "Together these used 37 vCPU-minutes."]}}